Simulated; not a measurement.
{"formula": "FrReO4", "space_group": "I4_1/a", "property": "relaxed structure and formation energy", "method": {"name": "r²SCAN", "program": "our DFT code", "known_error": "On oxides and halides in our tests, it missed measured formation enthalpies by 0.07 eV per atom and volumes by 1% on average."}, "notes": ["A learned potential took the relaxation's first steps, and DFT finished it. No distortion of lower symmetry was looked for, except any that an order of spins or orbitals brings, so the crystal may be unstable against one.", "The values with spin–orbit coupling rest on a further run, with no atom moved. All the others leave it out. In our tests on six compounds, our DFT code and VASP differed by 0.01 eV per atom on average in the coupling's effect on the formation energy.", "The hull is built from a list of measured and predicted phases of these elements, in the same method. Most of those were relaxed by a learned potential and then loosely by DFT, which in a few left the potential's cell as it was.", "The formation energy is relative to bcc Fr (a calculated form, as the solid has never been made), hcp Re and O₂ molecules.", "Nearly all the compounds of Fr from which the hull is built are copies of like elements' compounds, so a missing competing phase is likelier than usual.", "Francium has no stable isotope, so this crystal is radioactive.", "The gap in r²SCAN is typically 20 to 30% too narrow, by our tests."], "structure": {"origin_choice": 2, "cell": {"a": 6.2, "c": 14.128}, "sites": [["Fr", "4a", 0, 0.25, 0.125], ["Re", "4b", 0, 0.25, 0.625], ["O", "16f", 0.0955, 0.0424, 0.6953]], "relaxed_in": "r²SCAN", "before_relaxation": {"source": "a guess, made by putting other elements into another crystal's structure, with its cell estimated from like compounds, by learned potentials and a fit to DFT's volumes", "space_group": "I4_1/a", "origin_choice": 2, "cell": {"a": 6.19, "c": 13.905}, "sites": [["Fr", "4a", 0, 0.25, 0.125], ["Re", "4b", 0, 0.25, 0.625], ["O", "16f", 0.1001, 0.0411, 0.6972]]}}, "values": {"formation_energy_eV_per_atom": -2.024, "energy_above_hull_meV_per_atom": 0, "band_gap_eV": 4.89, "gap_is_direct": true, "least_direct_gap_eV": 4.89, "density_g_per_cm3": 5.79, "volume_Å3_per_atom": 22.63, "magnetic_order": "none", "formation_energy_with_spin_orbit_eV_per_atom": -2.012, "band_gap_with_spin_orbit_eV": 4.81, "least_direct_gap_with_spin_orbit_eV": 4.81, "dimensions_of_bonding": 3, "is_polar": false, "nearest_neighbours_Å": {"Re–O": 1.73, "Fr–O": 3.18}, "neighbours": {"Fr": "8 O (4 at 3.18 and 4 at 3.25 Å) [distorted FrO₈ triangular dodecahedron]", "Re": "4 O at 1.73 Å [ReO₄ tetrahedron]", "O": "1 Re at 1.73 Å and 2 Fr at 3.18 and 3.25 Å"}, "lowest_mixture_of_other_formulas": [{"formula": "Re2O7", "space_group": "P2_12_12_1", "share_of_atoms": 0.5, "formation_energy_eV_per_atom": -1.64, "structure_is_from": "the Materials Project"}, {"formula": "Fr3ReO5", "space_group": "P3_121", "share_of_atoms": 0.5, "formation_energy_eV_per_atom": -1.908, "structure_is_by_analogy": true}], "energy_above_that_mixture_meV_per_atom": -250}, "notes_on_the_results": {"notes": ["Another structure of this formula, one built by analogy with a form of CsReO₄, in space group Pnma, lies 4 meV per atom below the crystal, which counts as a tie, and its volume is about 4% smaller.", "The relaxed crystal is itself among the listed phases, one built by analogy with a form of RbReO₄.", "No moments survive from a start with parallel spins.", "The band gap is direct, at Γ. The valence bands are as high at a point near k = (0.17, 0.1, 0.25), to within 0.01 eV. Here k is in the reciprocal axes of the conventional cell."]}, "run_times": {"relaxation_and_ground_state": ["The learned potential PET-MAD, first guess at the structure, which DFT may not use (12 atoms): 13 s on 4 vCPUs (AMD EPYC).", "Our DFT code, r²SCAN single point, 3 runs (12 atoms): from 10 s (32 k-points) to 38 s (32 k-points, spin-polarised) on 4 vCPUs (Intel Xeon), summing to 73 s.", "Our DFT code, r²SCAN relaxation (12 atoms, 32 k-points, 7 steps): 86 s on 4 vCPUs (Intel Xeon).", "Our DFT code, r²SCAN single point with band energies, 2 runs (12 atoms, 32 k-points): 29 s (bands at 33 k-points) and 46 s (bands at 50 k-points) on 4 vCPUs (Intel Xeon).", "Our DFT code, r²SCAN+SOC single point with band energies (12 atoms, 32 k-points, bands at 8 k-points): 46 s on 16 vCPUs (Intel Xeon).", "Together these used 29 vCPU-minutes."]}}